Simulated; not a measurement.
{"series": "Core levels after adsorption of Hf(NMe2)4 on AlN(10-10)", "what_changes": "how the surface is ended", "about": "These values are gathered from the members' own records, and the series may have further members that aren't given here. A pair of members is compared in the methods that have both. The methods disagree on it if two put it in opposite orders, each by more than any stated margin, and it's otherwise too close to tell if one is within that margin. Signs are counted likewise. A percentage is null where the mean size is within the margin. Agreement between methods doesn't show that they're right.", "quantities": [{"quantity": "Hf 4f7/2 binding energy from the clean face's vacuum level, in eV", "methods_and_checks": ["Plane-wave PAW DFT in VASP 6.6.1, as the difference of total energies with and without a core hole, corrected on a surface for the hole's periodic images. Each functional takes the same structure, which r²SCAN+rVV10 in our DFT code relaxed, mostly from a learned potential's proposal. Each element's binding energies are tied to one measured line, so the functionals' agreement on their size shows little, and it's their changes between members that test them. The runs have a frozen core, and on our test molecules r²SCAN's 2p shifts of Al, Si, P and S were on average 6 to 7% larger than all-electron PySCF's, by up to 0.6 eV, and some metals' were off by as large a share or more. A small shift whose initial- and final-state parts nearly cancel can be off by a larger one. A member with unlike atoms of an element gives the sort that its note names. Unless the quantity names an element, that atom can be of another element from one member to the next, as the one that binds comes first. Outside metals each face has its own zero, its vacuum level, so a change of binding energy between faces includes that of their potentials, and spectra wouldn't show it as it stands. Members can differ in their site and coverage, and their own records have the known errors."], "members": [{"member": "bare AlN(10-10)", "note": "4f7/2 of Hf in Hf(NMe2)4, bonded to 4 N, and to 2 N of the surface; its own record has a doubt; its sort is unchecked against measurements", "r²SCAN": 21.51, "HSE06": 21.5, "PBEsol": 21.17}, {"member": "AlN(10-10), with one F on each top Al and one H on each top N", "note": "4f7/2 of Hf in Hf(NMe2)4, bonded to 4 N, and to 2 F of the surface; its sort is unchecked against measurements", "r²SCAN": 21.58, "HSE06": 21.61, "PBEsol": 21.22}, {"member": "AlN(10-10), with one NH₂ on each top Al and one H on each top N", "note": "4f7/2 of Hf in Hf(NMe2)4, bonded to 4 N, and to N of the surface; its sort is unchecked against measurements", "r²SCAN": 18.94, "HSE06": 18.92, "PBEsol": 18.6}, {"member": "AlN(10-10), with one OH on each top Al and one H on each top N", "note": "4f7/2 of Hf in Hf(NMe2)4, bonded to 4 N, and to O of the surface; its sort is unchecked against measurements", "r²SCAN": 19.45, "HSE06": 19.44, "PBEsol": 19.11}], "agreement": {"margin": 0.1, "all methods": {"on_each_member's_sign": {"agree": 4, "disagree": 0}, "on_each_pair's_order": {"agree": 5, "disagree": 0, "too_close_to_tell": 1}}, "HSE06 against r²SCAN": {"on_each_member's_sign": {"agree": 4, "disagree": 0}, "on_each_pair's_order": {"agree": 5, "disagree": 0, "too_close_to_tell": 1}, "mean_difference": -0.0025, "mean_absolute_difference_as_percent_of_the_mean_size": 0.1, "mean_absolute_difference_in_changes_between_members_as_percent_of_their_mean_size": 1.5}, "PBEsol against r²SCAN": {"on_each_member's_sign": {"agree": 4, "disagree": 0}, "on_each_pair's_order": {"agree": 5, "disagree": 0, "too_close_to_tell": 1}, "mean_difference": -0.345, "mean_absolute_difference_as_percent_of_the_mean_size": 1.7, "mean_absolute_difference_in_changes_between_members_as_percent_of_their_mean_size": 0.6}}}, {"quantity": "shift from free Hf(NMe2)4's Hf bonded to 4 N, in eV", "methods_and_checks": ["Plane-wave PAW DFT in VASP 6.6.1, as the difference of total energies with and without a core hole, corrected on a surface for the hole's periodic images. Each functional takes the same structure, which r²SCAN+rVV10 in our DFT code relaxed, mostly from a learned potential's proposal. Each element's binding energies are tied to one measured line, so the functionals' agreement on their size shows little, and it's their changes between members that test them. The runs have a frozen core, and on our test molecules r²SCAN's 2p shifts of Al, Si, P and S were on average 6 to 7% larger than all-electron PySCF's, by up to 0.6 eV, and some metals' were off by as large a share or more. A small shift whose initial- and final-state parts nearly cancel can be off by a larger one. A member with unlike atoms of an element gives the sort that its note names. Unless the quantity names an element, that atom can be of another element from one member to the next, as the one that binds comes first. Outside metals each face has its own zero, its vacuum level, so a change of binding energy between faces includes that of their potentials, and spectra wouldn't show it as it stands. Members can differ in their site and coverage, and their own records have the known errors."], "members": [{"member": "bare AlN(10-10)", "note": "4f7/2 of Hf in Hf(NMe2)4, bonded to 4 N, and to 2 N of the surface; counted from free Hf(NMe2)4's Hf bonded to 4 N; its own record has a doubt; its sort is unchecked against measurements", "r²SCAN": 1.31, "HSE06": 1.31, "PBEsol": 1.25}, {"member": "AlN(10-10), with one F on each top Al and one H on each top N", "note": "4f7/2 of Hf in Hf(NMe2)4, bonded to 4 N, and to 2 F of the surface; counted from free Hf(NMe2)4's Hf bonded to 4 N; its sort is unchecked against measurements", "r²SCAN": 1.39, "HSE06": 1.42, "PBEsol": 1.31}, {"member": "AlN(10-10), with one NH₂ on each top Al and one H on each top N", "note": "4f7/2 of Hf in Hf(NMe2)4, bonded to 4 N, and to N of the surface; counted from free Hf(NMe2)4's Hf bonded to 4 N; its sort is unchecked against measurements", "r²SCAN": -1.25, "HSE06": -1.27, "PBEsol": -1.32}, {"member": "AlN(10-10), with one OH on each top Al and one H on each top N", "note": "4f7/2 of Hf in Hf(NMe2)4, bonded to 4 N, and to O of the surface; counted from free Hf(NMe2)4's Hf bonded to 4 N; its sort is unchecked against measurements", "r²SCAN": -0.74, "HSE06": -0.75, "PBEsol": -0.81}], "agreement": {"margin": 0.1, "all methods": {"on_each_member's_sign": {"agree": 4, "disagree": 0}, "on_each_pair's_order": {"agree": 5, "disagree": 0, "too_close_to_tell": 1}}, "HSE06 against r²SCAN": {"on_each_member's_sign": {"agree": 4, "disagree": 0}, "on_each_pair's_order": {"agree": 5, "disagree": 0, "too_close_to_tell": 1}, "mean_difference": 0.0, "mean_absolute_difference_as_percent_of_the_mean_size": 1.3, "mean_absolute_difference_in_changes_between_members_as_percent_of_their_mean_size": 1.6}, "PBEsol against r²SCAN": {"on_each_member's_sign": {"agree": 4, "disagree": 0}, "on_each_pair's_order": {"agree": 5, "disagree": 0, "too_close_to_tell": 1}, "mean_difference": -0.07, "mean_absolute_difference_as_percent_of_the_mean_size": 6.0, "mean_absolute_difference_in_changes_between_members_as_percent_of_their_mean_size": 0.6}}}, {"quantity": "N 1s binding energy from the clean face's vacuum level, in eV", "methods_and_checks": ["Plane-wave PAW DFT in VASP 6.6.1, as the difference of total energies with and without a core hole, corrected on a surface for the hole's periodic images. Each functional takes the same structure, which r²SCAN+rVV10 in our DFT code relaxed, mostly from a learned potential's proposal. Each element's binding energies are tied to one measured line, so the functionals' agreement on their size shows little, and it's their changes between members that test them. The runs have a frozen core, and on our test molecules r²SCAN's 2p shifts of Al, Si, P and S were on average 6 to 7% larger than all-electron PySCF's, by up to 0.6 eV, and some metals' were off by as large a share or more. A small shift whose initial- and final-state parts nearly cancel can be off by a larger one. A member with unlike atoms of an element gives the sort that its note names. Unless the quantity names an element, that atom can be of another element from one member to the next, as the one that binds comes first. Outside metals each face has its own zero, its vacuum level, so a change of binding energy between faces includes that of their potentials, and spectra wouldn't show it as it stands. Members can differ in their site and coverage, and their own records have the known errors."], "members": [{"member": "bare AlN(10-10)", "note": "1s of N in Hf(NMe2)4, bonded to 2 C and Hf, and to Al of the surface; its own record has a doubt; its sort is unchecked against measurements", "r²SCAN": 403.56, "HSE06": 403.59, "PBEsol": 403.71}, {"member": "AlN(10-10), with one F on each top Al and one H on each top N", "note": "1s of N in Hf(NMe2)4, bonded to 2 C and Hf, and to Al of the surface; its sort is unchecked against measurements", "r²SCAN": 404.05, "HSE06": 404.16, "PBEsol": 404.15}, {"member": "AlN(10-10), with one NH₂ on each top Al and one H on each top N", "note": "1s of N in Hf(NMe2)4, bonded to 2 C and Hf; the mean of 1 at 401.22 and 3 at 401.52 in r²SCAN; its sort is unchecked against measurements", "r²SCAN": 401.45, "HSE06": 401.48, "PBEsol": 401.58}, {"member": "AlN(10-10), with one OH on each top Al and one H on each top N", "note": "1s of N in Hf(NMe2)4, bonded to 2 C and Hf; its sort is unchecked against measurements", "r²SCAN": 401.89, "HSE06": 401.93, "PBEsol": 402.02}], "agreement": {"margin": 0.1, "all methods": {"on_each_member's_sign": {"agree": 4, "disagree": 0}, "on_each_pair's_order": {"agree": 6, "disagree": 0}}, "HSE06 against r²SCAN": {"on_each_member's_sign": {"agree": 4, "disagree": 0}, "on_each_pair's_order": {"agree": 6, "disagree": 0}, "mean_difference": 0.0525, "mean_absolute_difference_as_percent_of_the_mean_size": 0.0, "mean_absolute_difference_in_changes_between_members_as_percent_of_their_mean_size": 2.6}, "PBEsol against r²SCAN": {"on_each_member's_sign": {"agree": 4, "disagree": 0}, "on_each_pair's_order": {"agree": 6, "disagree": 0}, "mean_difference": 0.127, "mean_absolute_difference_as_percent_of_the_mean_size": 0.0, "mean_absolute_difference_in_changes_between_members_as_percent_of_their_mean_size": 1.6}}}, {"quantity": "shift from free Hf(NMe2)4's N bonded to 2 C and Hf, in eV", "methods_and_checks": ["Plane-wave PAW DFT in VASP 6.6.1, as the difference of total energies with and without a core hole, corrected on a surface for the hole's periodic images. Each functional takes the same structure, which r²SCAN+rVV10 in our DFT code relaxed, mostly from a learned potential's proposal. Each element's binding energies are tied to one measured line, so the functionals' agreement on their size shows little, and it's their changes between members that test them. The runs have a frozen core, and on our test molecules r²SCAN's 2p shifts of Al, Si, P and S were on average 6 to 7% larger than all-electron PySCF's, by up to 0.6 eV, and some metals' were off by as large a share or more. A small shift whose initial- and final-state parts nearly cancel can be off by a larger one. A member with unlike atoms of an element gives the sort that its note names. Unless the quantity names an element, that atom can be of another element from one member to the next, as the one that binds comes first. Outside metals each face has its own zero, its vacuum level, so a change of binding energy between faces includes that of their potentials, and spectra wouldn't show it as it stands. Members can differ in their site and coverage, and their own records have the known errors."], "members": [{"member": "bare AlN(10-10)", "note": "1s of N in Hf(NMe2)4, bonded to 2 C and Hf, and to Al of the surface; counted from free Hf(NMe2)4's N bonded to 2 C and Hf; its own record has a doubt; its sort is unchecked against measurements", "r²SCAN": 0.6, "HSE06": 0.59, "PBEsol": 0.58}, {"member": "AlN(10-10), with one F on each top Al and one H on each top N", "note": "1s of N in Hf(NMe2)4, bonded to 2 C and Hf, and to Al of the surface; counted from free Hf(NMe2)4's N bonded to 2 C and Hf; its sort is unchecked against measurements", "r²SCAN": 1.1, "HSE06": 1.16, "PBEsol": 1.02}, {"member": "AlN(10-10), with one NH₂ on each top Al and one H on each top N", "note": "1s of N in Hf(NMe2)4, bonded to 2 C and Hf; the mean of 1 at -1.74 and 3 at -1.44 in r²SCAN; counted from free Hf(NMe2)4's N bonded to 2 C and Hf; its sort is unchecked against measurements", "r²SCAN": -1.51, "HSE06": -1.52, "PBEsol": -1.55}, {"member": "AlN(10-10), with one OH on each top Al and one H on each top N", "note": "1s of N in Hf(NMe2)4, bonded to 2 C and Hf; counted from free Hf(NMe2)4's N bonded to 2 C and Hf; its sort is unchecked against measurements", "r²SCAN": -1.06, "HSE06": -1.07, "PBEsol": -1.1}], "agreement": {"margin": 0.1, "all methods": {"on_each_member's_sign": {"agree": 4, "disagree": 0}, "on_each_pair's_order": {"agree": 6, "disagree": 0}}, "HSE06 against r²SCAN": {"on_each_member's_sign": {"agree": 4, "disagree": 0}, "on_each_pair's_order": {"agree": 6, "disagree": 0}, "mean_difference": 0.0075, "mean_absolute_difference_as_percent_of_the_mean_size": 2.1, "mean_absolute_difference_in_changes_between_members_as_percent_of_their_mean_size": 2.2}, "PBEsol against r²SCAN": {"on_each_member's_sign": {"agree": 4, "disagree": 0}, "on_each_pair's_order": {"agree": 6, "disagree": 0}, "mean_difference": -0.045, "mean_absolute_difference_as_percent_of_the_mean_size": 4.2, "mean_absolute_difference_in_changes_between_members_as_percent_of_their_mean_size": 1.9}}}, {"quantity": "C 1s binding energy from the clean face's vacuum level, in eV", "methods_and_checks": ["Plane-wave PAW DFT in VASP 6.6.1, as the difference of total energies with and without a core hole, corrected on a surface for the hole's periodic images. Each functional takes the same structure, which r²SCAN+rVV10 in our DFT code relaxed, mostly from a learned potential's proposal. Each element's binding energies are tied to one measured line, so the functionals' agreement on their size shows little, and it's their changes between members that test them. The runs have a frozen core, and on our test molecules r²SCAN's 2p shifts of Al, Si, P and S were on average 6 to 7% larger than all-electron PySCF's, by up to 0.6 eV, and some metals' were off by as large a share or more. A small shift whose initial- and final-state parts nearly cancel can be off by a larger one. A member with unlike atoms of an element gives the sort that its note names. Unless the quantity names an element, that atom can be of another element from one member to the next, as the one that binds comes first. Outside metals each face has its own zero, its vacuum level, so a change of binding energy between faces includes that of their potentials, and spectra wouldn't show it as it stands. Members can differ in their site and coverage, and their own records have the known errors."], "members": [{"member": "bare AlN(10-10)", "note": "1s of C in Hf(NMe2)4, bonded to 3 H and N; its own record has a doubt; its sort is unchecked against measurements", "r²SCAN": 291.04, "HSE06": 291.03, "PBEsol": 291.03}, {"member": "AlN(10-10), with one F on each top Al and one H on each top N", "note": "1s of C in Hf(NMe2)4, bonded to 3 H and N; its sort is unchecked against measurements", "r²SCAN": 291.37, "HSE06": 291.4, "PBEsol": 291.32}, {"member": "AlN(10-10), with one NH₂ on each top Al and one H on each top N", "note": "1s of C in Hf(NMe2)4, bonded to 3 H and N; its sort is unchecked against measurements", "r²SCAN": 289.49, "HSE06": 289.51, "PBEsol": 289.42}, {"member": "AlN(10-10), with one OH on each top Al and one H on each top N", "note": "1s of C in Hf(NMe2)4, bonded to 3 H and N; its sort is unchecked against measurements", "r²SCAN": 289.96, "HSE06": 289.98, "PBEsol": 289.89}], "agreement": {"margin": 0.1, "all methods": {"on_each_member's_sign": {"agree": 4, "disagree": 0}, "on_each_pair's_order": {"agree": 6, "disagree": 0}}, "HSE06 against r²SCAN": {"on_each_member's_sign": {"agree": 4, "disagree": 0}, "on_each_pair's_order": {"agree": 6, "disagree": 0}, "mean_difference": 0.015, "mean_absolute_difference_as_percent_of_the_mean_size": 0.0, "mean_absolute_difference_in_changes_between_members_as_percent_of_their_mean_size": 1.8}, "PBEsol against r²SCAN": {"on_each_member's_sign": {"agree": 4, "disagree": 0}, "on_each_pair's_order": {"agree": 6, "disagree": 0}, "mean_difference": -0.05, "mean_absolute_difference_as_percent_of_the_mean_size": 0.0, "mean_absolute_difference_in_changes_between_members_as_percent_of_their_mean_size": 3.0}}}, {"quantity": "shift from free Hf(NMe2)4's C bonded to 3 H and N, in eV", "methods_and_checks": ["Plane-wave PAW DFT in VASP 6.6.1, as the difference of total energies with and without a core hole, corrected on a surface for the hole's periodic images. Each functional takes the same structure, which r²SCAN+rVV10 in our DFT code relaxed, mostly from a learned potential's proposal. Each element's binding energies are tied to one measured line, so the functionals' agreement on their size shows little, and it's their changes between members that test them. The runs have a frozen core, and on our test molecules r²SCAN's 2p shifts of Al, Si, P and S were on average 6 to 7% larger than all-electron PySCF's, by up to 0.6 eV, and some metals' were off by as large a share or more. A small shift whose initial- and final-state parts nearly cancel can be off by a larger one. A member with unlike atoms of an element gives the sort that its note names. Unless the quantity names an element, that atom can be of another element from one member to the next, as the one that binds comes first. Outside metals each face has its own zero, its vacuum level, so a change of binding energy between faces includes that of their potentials, and spectra wouldn't show it as it stands. Members can differ in their site and coverage, and their own records have the known errors."], "members": [{"member": "bare AlN(10-10)", "note": "1s of C in Hf(NMe2)4, bonded to 3 H and N; counted from free Hf(NMe2)4's C bonded to 3 H and N (the mean of 8 such atoms, at 290.92 eV in r²SCAN, which lie from 290.85 to 290.98); its own record has a doubt; its sort is unchecked against measurements", "r²SCAN": 0.12, "HSE06": 0.1, "PBEsol": 0.13}, {"member": "AlN(10-10), with one F on each top Al and one H on each top N", "note": "1s of C in Hf(NMe2)4, bonded to 3 H and N; counted from free Hf(NMe2)4's C bonded to 3 H and N (the mean of 8 such atoms, at 290.92 eV in r²SCAN, which lie from 290.85 to 290.98); its sort is unchecked against measurements", "r²SCAN": 0.45, "HSE06": 0.46, "PBEsol": 0.43}, {"member": "AlN(10-10), with one NH₂ on each top Al and one H on each top N", "note": "1s of C in Hf(NMe2)4, bonded to 3 H and N; counted from free Hf(NMe2)4's C bonded to 3 H and N (the mean of 8 such atoms, at 290.92 eV in r²SCAN, which lie from 290.85 to 290.98); its sort is unchecked against measurements", "r²SCAN": -1.42, "HSE06": -1.43, "PBEsol": -1.47}, {"member": "AlN(10-10), with one OH on each top Al and one H on each top N", "note": "1s of C in Hf(NMe2)4, bonded to 3 H and N; counted from free Hf(NMe2)4's C bonded to 3 H and N (the mean of 8 such atoms, at 290.92 eV in r²SCAN, which lie from 290.85 to 290.98); its sort is unchecked against measurements", "r²SCAN": -0.96, "HSE06": -0.96, "PBEsol": -1.0}], "agreement": {"margin": 0.1, "all methods": {"on_each_member's_sign": {"agree": 3, "disagree": 0, "too_close_to_tell": 1}, "on_each_pair's_order": {"agree": 6, "disagree": 0}}, "HSE06 against r²SCAN": {"on_each_member's_sign": {"agree": 3, "disagree": 0, "too_close_to_tell": 1}, "on_each_pair's_order": {"agree": 6, "disagree": 0}, "mean_difference": -0.005, "mean_absolute_difference_as_percent_of_the_mean_size": 1.4, "mean_absolute_difference_in_changes_between_members_as_percent_of_their_mean_size": 1.5}, "PBEsol against r²SCAN": {"on_each_member's_sign": {"agree": 4, "disagree": 0}, "on_each_pair's_order": {"agree": 6, "disagree": 0}, "mean_difference": -0.025, "mean_absolute_difference_as_percent_of_the_mean_size": 4.1, "mean_absolute_difference_in_changes_between_members_as_percent_of_their_mean_size": 3.0}}}, {"quantity": "shift from the substrate's own line, of a surface atom that the species has changed, in eV", "methods_and_checks": ["Plane-wave PAW DFT in VASP 6.6.1, as the difference of total energies with and without a core hole, corrected on a surface for the hole's periodic images. Each functional takes the same structure, which r²SCAN+rVV10 in our DFT code relaxed, mostly from a learned potential's proposal. Each element's binding energies are tied to one measured line, so the functionals' agreement on their size shows little, and it's their changes between members that test them. The runs have a frozen core, and on our test molecules r²SCAN's 2p shifts of Al, Si, P and S were on average 6 to 7% larger than all-electron PySCF's, by up to 0.6 eV, and some metals' were off by as large a share or more. A small shift whose initial- and final-state parts nearly cancel can be off by a larger one. A member with unlike atoms of an element gives the sort that its note names. Unless the quantity names an element, that atom can be of another element from one member to the next, as the one that binds comes first. Outside metals each face has its own zero, its vacuum level, so a change of binding energy between faces includes that of their potentials, and spectra wouldn't show it as it stands. Members can differ in their site and coverage, and their own records have the known errors."], "members": [{"member": "bare AlN(10-10)", "note": "2p3/2 of surface Al bonded to 3 N, and to N of the species; the mean of 2 at -0.14 and 1 at 0.57 in r²SCAN; its own record has a doubt; its sort is unchecked against measurements", "r²SCAN": 0.1, "HSE06": 0.12, "PBEsol": 0.09}, {"member": "AlN(10-10), with one F on each top Al and one H on each top N", "note": "2p3/2 of surface Al bonded to F and 3 N, and to N of the species; its sort is unchecked against measurements", "r²SCAN": 0.76, "HSE06": 0.8, "PBEsol": 0.67}, {"member": "AlN(10-10), with one NH₂ on each top Al and one H on each top N", "note": "1s of surface N bonded to 2 H and Al, and to Hf of the species; its sort is unchecked against measurements", "r²SCAN": 1.09, "HSE06": 1.04, "PBEsol": 0.93}], "agreement": {"margin": 0.1, "all methods": {"on_each_member's_sign": {"agree": 2, "disagree": 0, "too_close_to_tell": 1}, "on_each_pair's_order": {"agree": 3, "disagree": 0}}, "HSE06 against r²SCAN": {"on_each_member's_sign": {"agree": 2, "disagree": 0, "too_close_to_tell": 1}, "on_each_pair's_order": {"agree": 3, "disagree": 0}, "mean_difference": 0.00333, "mean_absolute_difference_as_percent_of_the_mean_size": 5.6, "mean_absolute_difference_in_changes_between_members_as_percent_of_their_mean_size": 9.1}, "PBEsol against r²SCAN": {"on_each_member's_sign": {"agree": 2, "disagree": 0, "too_close_to_tell": 1}, "on_each_pair's_order": {"agree": 3, "disagree": 0}, "mean_difference": -0.0867, "mean_absolute_difference_as_percent_of_the_mean_size": 13.3, "mean_absolute_difference_in_changes_between_members_as_percent_of_their_mean_size": 15.2}}}]}